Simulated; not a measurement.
{"formula": "BiInSe3", "space_group": "R3m", "property": "point defect", "of": {"defect": "Se on In's site"}, "method": {"name": "DD-RSH-CAM supercell at one k-point, with the atoms held where r²SCAN+rVV10 left them after a search in PBEsol, and corrected for its size", "program": "VASP 6.6.1, with our DFT code for the band gap and the permittivities, our DFT code for the step to the valence-band top, and pydefect 0.10.1 for the correction", "known_error": "This sort of defect wasn't checked systematically, but donors' levels deeper than 0.1 eV were 0.4 eV from measured ones on average, and anion vacancies' 0.2 eV. Any check of this hybrid's levels against measurement, here or in the notes, used r²SCAN's step from the supercell's highest filled level to the valence-band top. None was repeated with the hybrid's own step, which is used here. That step is calculated in our DFT code, and is taken to be the same in VASP."}, "notes": ["Charges from +3 to −3 were calculated, in a supercell of 50 atoms whose images lie 10.7 Å apart. There, at one mean-value k-point, away from Γ, VASP relaxed 26 defect structures with PBEsol, and then, with r²SCAN+rVV10, the best at each charge that the defect held. A relaxation stops, often at its first step in the second functional, once it is predicted to gain under 4 meV more in the first or 8 meV in the second, and that gain is counted. One that runs out of steps may have up to 50 meV left. The size correction (after Kumagai and Oba) uses a static permittivity of 13 to 53 by axis.", "Only the nearest neighbours are listed, so longer bonds may be left out.", "The remaining notes are on the crystal's structure and ground state.", "The ground state's two gaps alone don't show whether spin–orbit coupling has inverted the bands.", "Without spin–orbit coupling, the gap in r²SCAN+rVV10 of a compound of Pb, Bi or Po can be far wider than the real one, as it is in PbTe and Bi₂Te₃.", "With spin–orbit coupling a gap in r²SCAN+rVV10 is usually too narrow, unless the bands are inverted, so it needn't be nearer the real one than the gap without."], "caution": "Some of these results are doubtful; see the notes after them.", "values": {"host_band_gap_eV": 1.24, "stable_charges": [1, -1], "further_charges_may_be_stable": true, "transition_levels": [{"charges": "+1/-1", "above_valence_band_eV": 0.64, "below_conduction_band_eV": 0.6}]}, "structure": {"cell": {"a": 4.046, "c": 28.743}, "sites": [["Bi", "3a", 0, 0, 0], ["In", "3a", 0, 0, 0.2021], ["Se", "3a", 0, 0, 0.3886], ["Se", "3a", 0, 0, 0.5968], ["Se", "3a", 0, 0, 0.8232]], "relaxed_in": "r²SCAN+rVV10", "starting_structure": "a calculated one from the Materials Project"}, "ground_state": {"method": "r²SCAN+rVV10", "program": "our DFT code", "energy_above_hull_meV_per_atom": 4, "magnetic_order": "none"}, "notes_on_the_results": {"notes": ["VASP then ran DD-RSH-CAM on four of the defect's structures and on the perfect cell, with the atoms held. Those are the states that were stable in r²SCAN or might become so, and the hybrid hasn't tested any other charge. The valence-band top is the perfect cell's highest level, moved by DD-RSH-CAM's own step from its k-point to the true top, and the gap of 1.2 eV is DD-RSH-CAM's by our DFT code. These values leave out spin–orbit coupling, which narrows the ground state's gap by 0.51 eV. The step from the perfect cell's highest filled level to the valence-band top is 0.19 eV, by two DD-RSH-CAM runs in our DFT code on r²SCAN+rVV10's structures: the perfect supercell at its one k-point, and the crystal's own cell on a k-mesh. Having only one k-point shifts that level, usually downwards through the exact exchange, and counting the step from it cancels that error. DD-RSH-CAM's share of exact exchange falls from 100% at short range to 8% at long range, which is the inverse of the crystal's electronic permittivity, and is half way between at 0.4 Å.", "As the Fermi level rises through the gap, the defect's charge goes from +1 to −1. (+1/−1) lies 0.64 eV above the valence-band top and 0.60 eV below the conduction-band bottom. It takes more than one electron at once, but there the charge 0 lies 0.08 eV higher, so near that a negative U isn't shown.", "Counting from the valence-band top, the study from r²SCAN+rVV10's energies, in HSE06's gap of 1.2 eV, has (+1/−1) at 0.59 eV. That puts (+1/−1) 0.63 eV below HSE06's conduction-band bottom.", "At a charge of +1, it has 6 Se at 2.52 to 2.99 Å, where In had 6 Se at 2.68 to 2.93 Å. At a charge of −1, it has 3 Se at 2.56 to 2.60 Å, where In had 6 Se at 2.68 to 2.93 Å (of which 3 Se are now 3.80 to 3.84 Å away), and lies 1.2 Å off the site.", "Not every starting structure settled in the search for a distortion that traps a hole at a charge of −1, so a lower state at a charge of 0 may have been missed."]}, "run_times": {"this_property": ["Our DFT code, r²SCAN DFPT permittivity and Born charges with their ground state (5 atoms, 200 k-points, further k-points of its own for the field's response): 19 s on 16 vCPUs (AMD EPYC).", "Our DFT code, RPA@r²SCAN dielectric matrix at one q-point with its ground state (5 atoms, 4 k-points, 1,219 empty bands, 150 eV screening cutoff): 10 s on 16 vCPUs (AMD EPYC).", "Our DFT code, DD-RSH-CAM single point (5 atoms, 121 k-points): 33 s on 16 vCPUs (AMD EPYC).", "Our DFT code, DD-RSH-CAM's screened stand-in single point with band energies (5 atoms, 121 k-points, bands at 7 k-points): 99 s on 16 vCPUs (AMD EPYC).", "Our DFT code, r²SCAN single point, 2 runs (5 atoms): 8 s (100 k-points) and 16 s (392 k-points) on 4 vCPUs (AMD EPYC).", "Our DFT code, r²SCAN single point with band energies, 3 runs (5 atoms): from 7 s (144 k-points, bands at 4 k-points) to 13 s (100 k-points, bands at 33 k-points) on 4 vCPUs (AMD EPYC), summing to 32 s.", "Our DFT code, HSE06 single point with band energies (5 atoms, 121 k-points, bands at 7 k-points): 2.3 min on 16 vCPUs (AMD EPYC).", "Our DFT code, r²SCAN DFPT Γ-point phonons, permittivity and Born charges with their ground state (5 atoms, 200 k-points, further k-points of its own for the field's response): 36 s on 16 vCPUs (AMD EPYC).", "pydefect, finite-size charge corrections, 29 runs: 1 to 3 s each on 4 vCPUs (AMD EPYC), summing to 54 s.", "Our DFT code, DD-RSH-CAM single point of the perfect supercell for the step to the valence-band top (50 atoms, 1 k-point): 17 s on 16 vCPUs (Intel Xeon).", "Our DFT code, DD-RSH-CAM single point with band edges for the step to the valence-band top (5 atoms, 147 k-points): 11 s on 16 vCPUs (Intel Xeon).", "Its runs, timed or not, include those on the perfect crystal, and the semilocal search for the defect's structures."]}}